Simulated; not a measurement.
{"formula": "CaLaBiFeO6", "space_group": "Pc", "property": "magnetic ground state among collinear orders", "method": {"name": "r²SCAN", "program": "dft", "known_error": "On oxides and halides that come out as metals without a U in our tests, it told rightly whether a magnet has a net moment or is an antiferromagnet in 25 of 44, and gave moments to 32 of 38 that have no magnetic order. Its competing phases and elements may have used any of our builds. Put on one zero, their energies agreed within 0.13 meV per atom in nine of ten, but about one magnetic run in fifty ended in another state."}, "notes": ["The moments are spins alone, and a site's is that within a sphere whose radius is about 0.4 of its atom's shortest bond.", "The values with spin–orbit coupling rest on a further run, with no atom moved and the spins started along c. All the others leave it out.", "Moments that are too large can reverse the polarisation's sign, as they do in iron.", "In our tests r²SCAN made most magnetic metals' net moments too large, a few by over half. A weak moment can be several times too large, and even a large one may not be real.", "Without a U, r²SCAN can turn an insulating oxide or halide with moments into a metal."], "caution": "Some of these results are doubtful; see the notes after them.", "values": {"magnetic_order": "ferromagnetic", "kind_of_order_is_decided_in_this_method": true, "net_moment_μB_per_formula_unit": 4.07, "magnetisation_T": 0.35, "site_moments_μB": {"Bi": -0.07, "Fe": 3.74}, "spin_polarisation_at_fermi_level_percent": -22, "with_spin_orbit": {"sizes_of_spin_moments_μB": {"Fe": 3.73}, "net_spin_moment_μB_per_formula_unit": 4.06}, "without_it_on_the_same_k_points": {"sizes_of_spin_moments_μB": {"Fe": 3.74}, "net_spin_moment_μB_per_formula_unit": 4.07}, "list_of_orders": [{"order": "parallel spins", "energy_meV_per_magnetic_atom": 0}, {"order": "spins opposed in none of the Fe–Fe pairs at 5.63 Å, half at 5.72 Å and none at 5.85 Å", "energy_meV_per_magnetic_atom": 60}, {"order": "spins opposed in none of the Fe–Fe pairs at 5.63 Å, 1/4 at 5.72 Å and half at 5.85 Å", "energy_meV_per_magnetic_atom": 79}, {"order": "spins opposed in none of the Fe–Fe pairs at 5.63 Å, half at 5.72 Å and all at 5.85 Å", "energy_meV_per_magnetic_atom": 98}, {"order": "spins opposed in all of the Fe–Fe pairs at 5.63 Å, half at 5.72 Å and all at 5.85 Å", "energy_meV_per_magnetic_atom": 107}]}, "structure": {"cell": {"a": 5.63, "b": 5.853, "c": 9.83, "beta": 124.44}, "sites": [["Ca", "2a", 0, 0.193, 0], ["La", "2a", 0.4698, 0.3036, 0.5014], ["Bi", "2a", 0.7322, 0.2466, 0.2499], ["Fe", "2a", 0.2334, 0.2488, 0.7523], ["O", "2a", -0.0001, 0.4375, 0.8056], ["O", "2a", 0.1071, 0.0324, 0.3123], ["O", "2a", 0.3569, 0.4605, 0.1928], ["O", "2a", 0.4673, 0.0617, 0.6989], ["O", "2a", 0.5806, 0.2887, 0.9867], ["O", "2a", 0.8957, 0.205, 0.5162]], "relaxed_in": "r²SCAN", "starting_structure": "a calculated one from the Alexandria database"}, "ground_state": {"method": "r²SCAN", "program": "dft", "energy_above_hull_meV_per_atom": 93}, "notes_on_the_results": {"notes": ["By their coarse meshes of k-points, the list's energies can be several meV off.", "The polarisation is averaged over about 0.1 eV, and is negative since it favours the minority spin.", "This is the lowest state found from 14 collinear starts. The list's distances and energies, per Fe, are from rougher runs with fewer k-points, on the structure relaxed from parallel spins. With the two compared states relaxed and with the full k-points, the best other state of short period (spins opposed in all of the pairs at 5.63 Å, half at 5.72 Å and all at 5.85 Å) lies 102 meV per Fe higher. An order that turns over less often, as with two layers up and two down, or unevenly, as with one spin in four, lies closer to parallel spins, at +55 meV per Fe with the full k-points, but isn't counted as the best other state. At least one more order whose period is longer than the shortest in its direction lies closer too, and isn't counted either. The list leaves out further states, from +117 up.", "It isn't a half-metal: the minority spin has a gap of 0.81 eV, but the Fermi level lies 0.18 eV below it."]}}